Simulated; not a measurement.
{"formula": "BaZnIn2Sn", "space_group": "Imm2", "property": "orbital make-up of the electronic states", "method": {"name": "r²SCAN, with Löwdin's projections of the states", "program": "our DFT code", "known_error": "In our tests on 61 crystals, our DFT code and VASP agreed within 0.05 eV on a centre and 1 point on a share nine times in ten, but another choice of orbitals often changes a share by 10 to 60% of itself, and typically moves a centre by 0.1 eV, or by 0.3 for an early metal's d and 0.7 for a metal's p."}, "notes": ["Our DFT code projects the states on free atoms' orbitals, made orthogonal by Löwdin's method, and our own script averages over energy, so counts and shares are approximate.", "A shell's centre is the mean energy of the middle 80% of its filled states, over all its element's atoms, and its marks are the means around their 10% and 90% points. Its count includes its share of the bonds, so a formally empty shell has one too.", "In our tests against measurement (in arXiv:1505.05245 and arXiv:2007.11150), r²SCAN put the d states of Zn and Cd 1.6 to 3.2 eV too high.", "Energies are from the Fermi level, and states are counted down to −17 eV. A shell may have gaps between its marks, so its centre is a mean and needn't be a level. Weight in a distant band can pull a mark far out, and the centre too.", "Densities of states are of both spins, and are converged to about 5%, except beside narrow peaks and in dips. Those at the Fermi level are averaged over about 0.1 eV, so beside a steep edge they take in its tail.", "The rest of the states lies in shells that aren't named, such as most elements' outer s, or in no orbital, as between the atoms. Most metals' empty p shells aren't projected on, so their neighbours' counts and shares take in part of that weight.", "The empty d shell of Ba is projected on for the shares, and not for the counts.", "The d shell of Ba is wide enough to take in part of the neighbours' states, so its weight at the Fermi level can be too high.", "These states are calculated without spin–orbit coupling, which would split Ba 5p, In 5p and Sn 5p."], "caution": "The crystal's structure or ground state is in some doubt; see the notes after the results.", "structure": {"cell": {"a": 4.845, "b": 4.898, "c": 11.699}, "sites": [["Ba", "2a", 0, 0, 0], ["Zn", "2a", 0, 0, 0.3795], ["In", "2a", 0, 0, 0.6072], ["In", "2b", 0, 0.5, 0.2594], ["Sn", "2b", 0, 0.5, 0.757]], "relaxed_in": "r²SCAN", "starting_structure": "a calculated one from the Alexandria database"}, "values": {"filled_shells": {"Ba 5p": {"electrons_per_atom": 6.0, "centre_eV": -14.13, "lower_mark_eV": -14.2, "upper_mark_eV": -13.8}, "Zn 3d": {"electrons_per_atom": 10.0, "centre_eV": -7.68, "lower_mark_eV": -7.8, "upper_mark_eV": -7.5}, "In 5s": {"electrons_per_atom": 1.4, "centre_eV": -5.47, "lower_mark_eV": -8.7, "upper_mark_eV": -1.8}, "In 5p": {"electrons_per_atom": 2.5, "centre_eV": -2.88, "lower_mark_eV": -8.1, "upper_mark_eV": -0.6}, "Sn 5s": {"electrons_per_atom": 1.5, "centre_eV": -7.22, "lower_mark_eV": -9.3, "upper_mark_eV": -2.7}, "Sn 5p": {"electrons_per_atom": 3.1, "centre_eV": -2.82, "lower_mark_eV": -6.8, "upper_mark_eV": -0.8}}, "states_at_the_fermi_level_per_eV_per_atom": 0.27, "mean_states_per_eV_per_atom_in_ranges_from_the_fermi_level": {"−1.5 to 0 eV": 0.41, "−0.3 to 0 eV": 0.23, "0 to 0.3 eV": 0.28, "0 to 1.5 eV": 0.42}, "shares_at_the_fermi_level_percent": {"In 5p": 43, "Ba 5d": 18, "Sn 5p": 17, "Sn 5s": 6, "In 5s": 5, "the rest": 9}, "states_at_the_fermi_level_per_eV_per_atom_of_its_element": {"Ba 5d": 0.24, "Zn 3d": 0.006, "In 5s": 0.036, "In 5p": 0.29, "Sn 5s": 0.082, "Sn 5p": 0.23}}, "ground_state": {"method": "r²SCAN", "program": "our DFT code", "energy_above_hull_meV_per_atom": 21, "magnetic_order": "none"}, "notes_on_the_results": {"notes": ["Within 1.5 eV of the Fermi level the density of states, per eV and atom and averaged over about 0.1 eV, is highest (0.75) at +1.30 eV. Within 1.5 eV of the Fermi level it is lowest (0.23) at −0.10 eV.", "The remaining notes are on the crystal's structure and ground state.", "Another structure of this formula, one built by analogy with a form of BaAgIn₂Sn, in space group I4mm, lies 14 meV per atom below the crystal."]}, "run_times": {"this_property": ["Our DFT code, r²SCAN single point with density of states, 2 runs (5 atoms, 8×8×8 k-mesh, 15×15×15 k-mesh for the density of states): 38 s each on 16 vCPUs (AMD EPYC).", "Of these, the runs added for the analysis of the shells (methods run: r²SCAN) used 10 vCPU-minutes.", "Of these, the runs added for the analysis of the Fermi level (methods run: r²SCAN) used 10 vCPU-minutes.", "A calculation may also rest on runs that weren't added for it."]}}